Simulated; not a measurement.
{"formula": "SrAu5Zn2", "space_group": "Immm", "property": "orbital make-up of the electronic states", "method": {"name": "r²SCAN, with Löwdin's projections of the states", "program": "our DFT code", "known_error": "In our tests on 61 crystals, our DFT code and VASP agreed within 0.05 eV on a centre and 1 point on a share nine times in ten, but another choice of orbitals often changes a share by 10 to 60% of itself, and typically moves a centre by 0.1 eV, or by 0.3 for an early metal's d and 0.7 for a metal's p."}, "notes": ["Our DFT code projects the states on free atoms' orbitals, made orthogonal by Löwdin's method, and our own script averages over energy, so counts and shares are approximate.", "A shell's centre is the mean energy of the middle 80% of its filled states, over all its element's atoms, and its marks are the means around their 10% and 90% points. Its count includes its share of the bonds, so a formally empty shell has one too.", "In our tests against measurement (in arXiv:1505.05245 and arXiv:2007.11150), r²SCAN put the d states of Zn and Cd 1.6 to 3.2 eV too high.", "Energies are from the Fermi level, and states are counted down to −12 eV, or −17 for Zn 3d. A shell may have gaps between its marks, so its centre is a mean and needn't be a level. Weight in a distant band can pull a mark far out, and the centre too.", "Densities of states are of both spins, and are converged to about 5%, except beside narrow peaks and in dips. Those at the Fermi level are averaged over about 0.1 eV, so beside a steep edge they take in its tail.", "The empty d shell of Sr is projected on for the shares, and not for the counts.", "The d shell of Sr is wide enough to take in part of the neighbours' states, so its weight at the Fermi level can be too high.", "These states are calculated without spin–orbit coupling, which would split Au 5d."], "caution": "Some of these results are doubtful; see the notes after them.", "structure": {"cell": {"a": 4.189, "b": 7.26, "c": 10.549}, "sites": [["Sr", "2a", 0, 0, 0], ["Au", "2d", 0.5, 0, 0.5], ["Au", "8l", 0, 0.199, 0.3599], ["Zn", "4j", 0.5, 0, 0.2562]], "relaxed_in": "r²SCAN", "starting_structure": "a calculated one from the Alexandria database"}, "values": {"filled_shells": {"Au 5d": {"electrons_per_atom": 9.8, "centre_eV": -4.47, "lower_mark_eV": -6.2, "upper_mark_eV": -3.1}, "Zn 3d": {"electrons_per_atom": 10.0, "centre_eV": -7.58, "lower_mark_eV": -7.8, "upper_mark_eV": -6.5}}, "states_at_the_fermi_level_per_eV_per_atom": 0.33, "mean_states_per_eV_per_atom_in_ranges_from_the_fermi_level": {"−1.5 to 0 eV": 0.31, "−0.3 to 0 eV": 0.33, "0 to 0.3 eV": 0.34, "0 to 1.5 eV": 0.35}, "shares_at_the_fermi_level_percent": {"Sr 4d": 17, "Au 5d": 15, "the rest": 68}, "states_at_the_fermi_level_per_eV_per_atom_of_its_element": {"Sr 4d": 0.44, "Au 5d": 0.079, "Zn 3d": 0.006}}, "ground_state": {"method": "r²SCAN", "program": "our DFT code", "energy_above_hull_meV_per_atom": 74, "magnetic_order": "none"}, "notes_on_the_results": {"notes": ["Within 1.5 eV of the Fermi level the density of states, per eV and atom and averaged over about 0.1 eV, is highest (0.39) at +0.50 eV. Within 1.5 eV of the Fermi level it is lowest (0.22) at −1.45 eV.", "The rest of the states lies in shells that aren't named, such as most elements' outer s, or in no orbital, as between the atoms. At the Fermi level it is so large that the named shells are a poor description. Most metals' empty p shells aren't projected on, so their neighbours' counts and shares take in part of that weight."]}, "run_times": {"this_property": ["Our DFT code, r²SCAN single point with density of states, 2 runs (8 atoms, 10×10×10 k-mesh, 18×18×18 k-mesh for the density of states): 93 s to 1.8 min each on 16 vCPUs (Intel Xeon).", "Of these, the runs added for the analysis of the shells (methods run: r²SCAN) used 28 vCPU-minutes.", "Of these, the runs added for the analysis of the Fermi level (methods run: r²SCAN) used 25 vCPU-minutes.", "A calculation may also rest on runs that weren't added for it."]}}